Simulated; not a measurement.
{"formula": "Hf4GaC2Sb", "space_group": "P-6m2", "property": "Mössbauer parameters", "of": {"nucleus": "121Sb"}, "method": {"name": "r²SCAN", "program": "dft", "known_error": "In our tests its isomer shifts missed 16 measured ones by 0.5 mm/s on average, and its quadrupole couplings missed 83 measured ones of various elements, three of them Sb's, by 10% in the median."}, "notes": ["The parameters are for atoms at rest. Velocities are for the γ ray of 37.13 keV. The coupling is eQVzz, for the ground level's tabulated quadrupole moment Q of −543 mb (Stone, IAEA, INDC(NDS)-0833, 2021).", "The isomer shift is against InSb, from the density at the nucleus by a straight line that is fitted to the measured shifts of 16 sites. In our tests that line put InSb itself at +0.47 mm/s, and not at zero. How well it ranks similar crystals hasn't been tested.", "Spin–orbit coupling is left out, which can move the gradients at and beside Hf and Sb. In our tests it moved some heavy elements' by next to nothing, and Bi's in Bi₂Se₃ by over half."], "structure": {"cell": {"a": 3.336, "c": 13.896}, "sites": [["Hf", "2g", 0, 0, 0.3354], ["Hf", "2h", "1/3", "2/3", 0.1591], ["Ga", "1a", 0, 0, 0], ["C", "2i", "2/3", "1/3", 0.2476], ["Sb", "1d", "1/3", "2/3", 0.5]], "relaxed_in": "r²SCAN", "starting_structure": "a calculated one from the Open Quantum Materials Database"}, "values": {"sites": {"Sb": {"isomer_shift_mm_per_s": 0.32, "quadrupole_coupling_mm_per_s": 8.51, "Vzz_1e21_V_per_m2": -19.4, "asymmetry": 0, "Vzz_axis": "along c"}}}, "ground_state": {"method": "r²SCAN", "program": "dft", "energy_above_hull_meV_per_atom": 47, "magnetic_order": "none"}, "notes_on_the_results": {"notes": ["By Löwdin's projections, Sb's valence shell holds 1.55 s and 3.53 p electrons, of which the p orbital along the axis of Vzz holds 1.31 electrons, and the two across it 1.11 each on average. These counts move charge from anions to cations, so they compare only between sites with like neighbours, and to about 0.03 electron. In our tests such counts followed large changes of a gradient, but not always those of about 10%. In a few test crystals an s electron was worth about −19 mm/s of shift, and a p electron +1."]}, "run_times": {"this_property": ["r²SCAN single point with electric field gradients (8 atoms, 3,456 k-points): 25 s on 16 vCPUs (AMD EPYC).", "r²SCAN single point with electric field gradients (8 atoms, 1,805 k-points): 46 s on 4 vCPUs (AMD EPYC).", "r²SCAN single point (8 atoms, 900 k-points): 49 s on 4 vCPUs (AMD EPYC).", "Together these used 13 vCPU-minutes."]}}